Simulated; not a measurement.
{"formula": "SrCaZnP2", "space_group": "Cmc2_1", "property": "point defect", "of": {"defect": "Al on Zn's site"}, "method": {"name": "r²SCAN supercell at one k-point, searched from several starting structures in PBEsol, corrected for its size, and set against HSE06's band edges", "program": "VASP 6.6.1, with our DFT code for the band edges and the permittivity, and pydefect 0.10.1 for the correction"}, "notes": ["Charges from +1 to −1 were calculated, in a supercell of 50 atoms whose images lie 11.0 Å apart. There, at one mean-value k-point, away from Γ, VASP relaxed ten defect structures with PBEsol, and then, with r²SCAN, the best at each charge that the defect held. A relaxation stops, often at its first step in the second functional, once it is predicted to gain under 4 meV more in the first or 8 meV in the second, and that gain is counted. One that runs out of steps may have up to 50 meV left. The size correction (after Kumagai and Oba) uses a static permittivity of 15.1 to 17.3 by axis.", "Only the nearest neighbours are listed, so longer bonds may be left out."], "caution": "Some of these results are doubtful; see the notes after them.", "structure": {"cell": {"a": 4.075, "b": 16.369, "c": 7.348}, "sites": [["Sr", "4a", 0, 0.0315, 0], ["Ca", "4a", 0, 0.2065, 0.33], ["Zn", "4a", 0, 0.3789, 0.1061], ["P", "4a", 0, 0.171, 0.7285], ["P", "4a", 0, 0.4235, 0.7988]], "relaxed_in": "r²SCAN", "starting_structure": "a calculated one, made by putting other elements into a structure from the Materials Project or the Crystallography Open Database and relaxing it with the learned potential PET-OMat"}, "values": {"host_band_gap_eV": 1.0, "stable_charges": [1, 0], "transition_levels": [{"charges": "+1/0", "above_valence_band_eV": 0.97, "below_conduction_band_eV": 0.03, "kind": "shallow donor"}], "formation_energy_with_fermi_level_at_valence_band_top_eV": {"+1": -0.17, "0": 0.81}, "formation_energy_with_fermi_level_in_mid_gap_eV": 0.33, "growth_for_these_energies": {"favours_the_defect": "most", "chemical_potentials_from_elements_at_0_K_eV": {"Al": -0.63, "Zn": -0.12}, "in_equilibrium_with": ["the phases into which the crystal would decompose, in its place", "solid Sr₂ZnP₂ from Alexandria", "solid Sr₄Zn₅₁ from the Materials Project", "solid Sr₃AlP₃ (structure by analogy)", "solid Sr₃Al₂P₄ from the Materials Project"]}}, "ground_state": {"method": "r²SCAN", "program": "our DFT code", "energy_above_hull_meV_per_atom": 62, "magnetic_order": "none"}, "notes_on_the_results": {"notes": ["Aligned by the mean electrostatic potential, HSE06's valence-band top lies 0.29 eV below r²SCAN's, and its conduction-band bottom 0.11 eV above r²SCAN's, whose gap is 0.60 eV with the supercell's settings. Unless it is said below, a deep level stays put while those edges move, so its depth changes by that edge's shift.", "The level (+1/0) is shallow: no deeper state of its electron was found by a search that began in PBEsol, and a hydrogen-like model with a calculated band mass of 0.54 free-electron masses binds it by roughly 0.029 eV.", "At a charge of +1, it has 4 P at 2.39 to 2.81 Å, where Zn had 3 P at 2.37 Å, and lies 0.4 Å off the site.", "These energies put the crystal 29 meV per atom above its competing phases of other formulas, which is within the functional's error, so it is taken as level with them, which narrows the chemical potentials' range or fixes them.", "At a charge of −1 the extra electrons spread widely from each of the search's usual starting structures that settled in PBEsol, whose conduction band lies too low. So four distorted starting structures were relaxed again at a k-point where that band lies 0.29 eV higher. None gave a settled structure with those electrons localised in the gap. A DX centre isn't ruled out.", "With the Fermi level less than 0.17 eV above the valence-band top its energy is below zero, so it would form until it had pushed the Fermi level back.", "The remaining notes are on the crystal's structure and ground state.", "The crystal lies 62 meV per atom above another structure of this formula, one from OQMD in space group Cmc2_1 too but with its atoms arranged differently.", "At its size, the gap in r²SCAN is typically 20 to 40% too narrow, by our tests, and can be under half the real one."], "on_the_method": {"known_error": "Twenty donors' levels were 0.15 eV from measured ones on average, but the seven deeper than 0.1 eV were 0.4 off and the worst 1.4; formation energies were 0.5 eV off for Schottky and Frenkel pairs, nearly all in halides, and a like calculation of neutral oxygen vacancies was 0.8 eV off."}}, "run_times": {"this_property": ["Our DFT code, r²SCAN single point (10 atoms, 48 k-points): 10 s on 4 vCPUs (AMD EPYC).", "Our DFT code, HSE06 single point with band energies (10 atoms, 80 k-points, bands at 2 k-points): 1.7 min on 16 vCPUs (AMD EPYC).", "Our DFT code, r²SCAN single point with band energies (10 atoms, 80 k-points, bands at 4 k-points): 14 s on 4 vCPUs (AMD EPYC).", "Our DFT code, r²SCAN DFPT Γ-point phonons, permittivity and Born charges with their ground state (10 atoms, 120 k-points, 630-point k-mesh for the density and further k-points of its own for the field's response): 1.8 min on 16 vCPUs (AMD EPYC).", "pydefect, finite-size charge corrections, 9 runs: 2 s each on 4 vCPUs (AMD EPYC), summing to 18 s.", "Its runs, timed or not, include those on the perfect crystal, and any on an element, but not those behind its hull of competing phases."]}}